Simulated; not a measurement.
{"formula": "AsP3", "space_group": "R3m", "property": "refractive index and optical absorption", "method": {"name": "r²SCAN+rVV10 by independent particles, moved to HSE06's gap, without excitons, local fields, phonons or spin–orbit coupling", "program": "dft", "known_error": "In our tests on 54 crystals with direct gaps over 1.2 eV, it missed the refractive index measured below the gap by 3% on average, while Abbe numbers were about a quarter too high, and absorption near the edge was often only half the measured."}, "notes": ["Local fields would lower the index and the absorption most for light polarised perpendicular to its layers. In our tests on four layered semiconductors, that index less the one within the layers was 0.2 to 0.6 too high, so a large birefringence may be half the real one, and a small one many times too small or of the wrong sign.", "Coordinates of k are in the reciprocal axes of the conventional cell."], "caution": "Some of these results are doubtful; see the notes after them.", "values": {"refractive_index_at_long_wavelengths": 3.02, "electronic_permittivity": 9.14, "refractive_index_at_589_nm": 3.47, "refractive_index_at_589_nm_by_polarisation": {"across c": 3.68, "along c": 2.99}, "birefringence_at_long_wavelengths": 0.634, "birefringence_at_589_nm": 0.694, "abbe_number": null, "onset_of_direct_absorption_at_1_per_μm_eV": 2.07, "onset_above_band_gap_eV": 1.4, "onset_of_direct_absorption_at_10_per_μm_eV": 2.67, "direct_absorption_at_589_nm_per_μm": 1.5, "efficiency_of_an_ideal_solar_cell_0.5_μm_thick_by_direct_absorption_percent": 4.2}, "structure": {"cell": {"a": 3.354, "c": 28.281}, "sites": [["As", "3a", 0, 0, 0], ["P", "3a", 0, 0, 0.1642], ["P", "3a", 0, 0, 0.38], ["P", "3a", 0, 0, 0.5403]], "relaxed_in": "r²SCAN+rVV10", "starting_structure": "a calculated one from the Alexandria database"}, "ground_state": {"method": "r²SCAN+rVV10", "program": "dft", "energy_above_hull_meV_per_atom": 79, "magnetic_order": "none"}, "notes_on_the_results": {"notes": ["Every transition is moved up by 0.51 eV, which makes the least direct gap 2.03 eV, as in HSE06. The band gap in HSE06 is 0.67 eV, and without phonons nothing is absorbed between the two.", "The transition across r²SCAN+rVV10's least direct gap, at a point near k = (0, 0.22, 0.28), is weak: its Kane energy 2|p|²/m is 0.21 eV, as a mean over polarisations (0.22 across c and 0.19 along c). The first transition at that point whose mean Kane energy is 1 eV or more lies 2.28 eV higher.", "The polarisations' onsets lie close together: their spread, from where one reaches 1 per μm to where all do, is 0.02 eV.", "Up to 9 eV, the mean ε₂, smoothed by 0.1 eV, has a peak of 25 at 4.8 eV.", "Light of 589 nm lies above the direct gap, so the index there is the real part of a complex one, which we haven't tested and which can change fast with the wavelength. The mean index rises by 0.2783 from 656 to 486 nm, for an Abbe number of 8.9, which doesn't count, since the crystal absorbs at or near those wavelengths.", "Sunlight (AM1.5G) offers 61.1 mA/cm² above the band gap of 0.67 eV, of which a film 500 nm thick on a mirror, with no reflection at its front, absorbs 12.9 by direct transitions. With only the radiative loss of a perfect absorber with that gap, a film's efficiency would be 4.2%. With so indirect a gap a real film also absorbs with a phonon's help, as silicon does, and could be far more efficient.", "The onsets share the error of HSE06's gap. In our tests on 27 semiconductors to which it gave under 1 eV, HSE06 missed the measured gap by 0.2 eV on average.", "The remaining notes are on the crystal's structure and ground state.", "The crystal's relaxation moved far from the starting structure.", "Another structure of this formula, one from Alexandria in space group Cm, lies 17 meV per atom below the crystal.", "In r²SCAN+rVV10, a gap as narrow as this crystal's is often half the real one, or less."]}, "run_times": {"this_property": ["HSE06 single point with band energies (4 atoms, 169 k-points, bands at 5 k-points): 10 s on 16 vCPUs (Intel Xeon).", "r²SCAN+rVV10 single point with independent-particle optics (4 atoms, 432 k-points, 33 bands, k·p interpolation between the k-points): 21 s on 4 vCPUs (Intel Xeon).", "r²SCAN+rVV10 single point with independent-particle optics (4 atoms, 432 k-points, 1 k-point for the optics, 8 empty bands): 18 s on 4 vCPUs (Intel Xeon).", "Together these used 5.3 vCPU-minutes."]}}